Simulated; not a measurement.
{"formula": "Cs2RbEuCl6", "space_group": "R-3m", "property": "effective masses", "method": {"name": "r²SCAN+rVV10 without spin–orbit coupling or phonons, as the bare bands' conductivity masses, averaged over each edge's carriers at 300 K", "program": "The DFT code and BoltzTraP2 26.3.1"}, "notes": ["A carrier's mass is the harmonic mean over directions.", "The distance to the next band is the least at one k-point, among the states within 0.1 eV of the edge.", "A density-of-states mass is that of one band with both spins which would hold as many carriers.", "Spin–orbit coupling on its heavy atoms can change the masses markedly.", "Spin–orbit coupling splits a degenerate valence top, and can make the holes' density-of-states mass lighter.", "The moments are held in their order, which a real crystal may have lost at 300 K. Another order, even of nearly the same energy, can halve or double a heavy mass.", "Coordinates of k are in the reciprocal axes of the conventional cell.", "The remaining notes are on the crystal's structure and ground state.", "r²SCAN puts Eu's filled 4f levels too high, which narrows the gap of a compound of divalent Eu or closes it, and its volume can be 5% too small. It also binds trivalent Eu too weakly, by about 0.6 eV for each Eu atom beyond its usual error, in our test against measurement.", "Beside the open 4f shell of trivalent Ce, Eu or Yb, the gap in r²SCAN+rVV10 usually opens at the 4f levels, and was 4 to 8 times too narrow in our tests on five oxides.", "r²SCAN+rVV10 can choose the wrong magnetic order, or give one to a crystal that really has none."], "caution": "Some of these results are doubtful; see the notes after them.", "values": {"electron_mass_mₑ": 22, "electron_masses_by_direction_mₑ": {"in the ab plane": 25, "along c": 18}, "electron_density_of_states_mass_mₑ": 5.7, "effective_density_of_conduction_states_at_300_K_per_cm3": 3.4e+20, "conduction_bottom_at": "zone-boundary point k = (0, 0, 1.5)", "distance_to_the_next_conduction_band_of_its_spin_eV": 4.68, "distance_to_the_conduction_bottom_of_the_other_spin_eV": 3.97, "hole_mass_mₑ": 4.5, "hole_masses_by_direction_mₑ": {"in the ab plane": 3.3, "along c": 16}, "hole_density_of_states_mass_mₑ": 4.4, "effective_density_of_valence_states_at_300_K_per_cm3": 2.3e+20, "valence_top_at": "Γ", "distance_to_the_next_valence_band_of_its_spin_eV": 0.0, "distance_to_the_valence_top_of_the_other_spin_eV": 0.34}, "structure": {"cell": {"a": 7.721, "c": 22.158}, "sites": [["Cs", "6c", 0, 0, 0.224], ["Rb", "3a", 0, 0, 0], ["Eu", "3b", 0, 0, 0.5], ["Cl", "18h", 0.1658, 0.8342, 0.5674]], "relaxed_in": "r²SCAN+rVV10", "starting_structure": "a calculated one from the Alexandria database"}, "ground_state": {"method": "r²SCAN+rVV10", "program": "dft", "energy_above_hull_meV_per_atom": 44, "magnetic_order": "ferromagnetic", "kind_of_order_is_decided_in_this_method": false}, "notes_on_the_results": {"notes": ["Two bands of one spin meet at the valence top, to within 5 meV.", "The gap of these bands, 0.49 eV, is well under HSE06's, 2.70, so their edges may be other states than the real ones, or have other shapes.", "The remaining notes are on the crystal's structure and ground state.", "The crystal's relaxation moved far from the starting structure.", "The crystal's relaxation began in space group Fm-3m with 10 atoms in the primitive cell, and didn't keep that symmetry.", "Its Eu has a moment of about 6 μB, which marks it as trivalent, or nearly so. The real trivalent ion has no moment in its ground state, since its orbital moment, which is left out here, cancels its spin. r²SCAN+rVV10 also puts its one empty majority-spin 4f level at or just above the Fermi level, which closes any real gap or makes it far too narrow.", "The magnetic order is undecided, since the lowest states are too close to rank with confidence. The spins lie 7.7 Å or more apart and hardly couple, so they would be paramagnetic at all but the lowest temperatures."], "on_the_method": {"known_error": "We have no test on magnets or on bands as narrow as its electrons' and holes', whose masses depend strongly on the functional, and whose real carriers often hop as small polarons."}}, "run_times": {"this_property": ["r²SCAN+rVV10 single point with band energies, 5 runs (10 atoms, 100 k-points, spin-polarised): from 15 s (bands at 24 k-points) to 57 s (bands at 116 k-points) on 16 vCPUs (Intel Xeon), summing to 2.9 min.", "BoltzTraP2, band interpolation and Boltzmann transport (10 atoms, 11 bands, 116 irreducible k-points): 7 s on 4 vCPUs (Intel Xeon).", "Together these used 46 vCPU-minutes."]}}